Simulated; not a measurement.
{"material": "Pm-3m PrCd(100) on Pnma NiGe(001)", "family": "joints between two conductors", "design": {"substrate": "NiGe", "film": "PrCd", "fit": 1}, "method": "One abrupt interface between two stoichiometric slabs in vacuum, at 0 K, with the film strained to the substrate. Indices are on the axes of each space group's standard setting. Each crystal was relaxed beforehand in r²SCAN+rVV10 in VASP. The learned potential PET-MAD ranked its faces and endings, and with D3 chose the arrangement, and but for magnetic metals and some other magnets set the film's thinning and inner displacements and each slab's far face, which DFT holds as they are. r²SCAN+rVV10 in our DFT code (PAW, 480 eV, dipole correction) relaxed up to 6 Å on each side of the interface, and the same atoms of each slab alone, for up to three pairs of endings. The values are those of the pair with the highest work of separation less the cost of its two cuts, which is the potential's less what the bare slabs gain in DFT.", "check_against_measurements": {"summary": "The works were compared with published values for 30 pairs. The 6 pairs of solid elements, whose values rest on estimated surface energies, were 0.27 J/m² off (root mean square), but the 24 of a metal on a carbide, nitride or boride, mostly measured as liquid drops and then raised by 28% (the median by which the solid metals' calculated surface energies exceed their liquids' measured surface tensions), were 1.3 J/m² too high on average, and their differences hardly beat predicting none (1.15 against 1.26 J/m²). The work functions of 41 faces, nearly all of elements, were 0.31 eV off, and 0.11 eV too low on average. Works between other compounds, and the distance, are unchecked. About a fifth of the library was added after this comparison: most of its magnets, ordered alloys and semimetals, every crystal of over 24 atoms, and those with Pr, Nd or a noble gas.", "properties": {"work of separation": {"bar": "missed, with an error in a change of 1.18 J/m², against a bar of 0.45 and 1.44 for predicting no change", "least_change_taken_as_resolved": "1.45 J/m²"}, "contact potential": {"bar": "missed, with an error in a change of 0.41 eV, against a bar of 0.30 and 0.82 for predicting no change", "least_change_taken_as_resolved": "0.45 eV"}}}, "warnings": ["The 4f electrons of Pr are held in the core, as for a trivalent atom, by pslibrary's PAW files with an added f projector that was set by agreement with VASP.", "Nothing tests how far the two crystals would react in time, or whether this interface could be grown. Other faces, endings or oxygen contents can give very different values."], "caution": "Some of these results are doubtful; see the notes after them.", "substrate": {"formula": "NiGe", "space_group": "Pnma", "lattice_lengths_A": [5.315, 3.426, 5.777], "face": "(001)", "cells_in_the_ending": 1, "outer_planes_before_relaxing": "Ge, Ni at 0.6 Å, Ni at 1.3 Å, Ge at 1.9 Å", "on_the_relaxed_bare_face": "each element's outermost atom lies at a depth of 0.0 Å for Ge and 0.8 Å for Ni", "bare_work_function_eV": 4.57}, "film": {"formula": "PrCd", "space_group": "Pm-3m", "lattice_lengths_A": [3.85, 3.85, 3.85], "face": "(100)", "cells_in_the_ending": 1, "outer_planes_before_relaxing": "Pr, Cd at 1.9 Å", "on_the_relaxed_bare_face": "each element's outermost atom lies at a depth of 0.0 Å for Pr and 1.7 Å for Cd", "note": "The lattice lengths are the unstrained crystal's, and the bare levels the strained film's.", "bare_work_function_eV": 2.82}, "fit": "6 cells of PrCd(100) on 5 of NiGe(001), with [012] along [120], in 91.0 Å² and 116 atoms; the film is strained by +2.9% and −0.5% in the plane and −2.3% along its normal", "values": {"work_of_separation_J_per_m2": 3.06, "shortest_distance_across_A": 2.83, "contact_potential_eV": -1.75}, "standard_errors": {}, "definitions": {"work_of_separation_J_per_m2": "The energy to part the interface into two relaxed slabs, with the film still strained.", "shortest_distance_across_A": "The shortest distance between an atom of the substrate and one of the film.", "contact_potential_eV": "The film's work function less the substrate's, on the bare faces that join."}, "search": ["the learned potential PET-MAD, with D3's dispersion, relaxed 32 placings of 2 pairs of endings, and has a work of separation of 3.06 J/m² for this one", "NiGe ends, before relaxing and in one cell of its face, in Ge, Ni at 0.6 Å, Ni at 1.3 Å, Ge at 1.9 Å", "PrCd ends, before relaxing and in one cell of its face, in Pr, Cd at 1.9 Å", "the potential has no spin, and was given La in place of Pr"], "other_endings": ["in the same DFT with PrCd ending in Cd, Pr at 1.9 Å, which ranks 0.81 J/m² behind: contact potential −0.58 eV and work of separation 2.27 J/m², with a bare work function of 3.99 eV for PrCd and Cd–Ni nearest across (its joined cell's furthest atom, of Cd, moved 1.38 Å; less sure, for a rearranged joined cell, the start of a reaction or of mixing and a slab that may have changed form)"], "bonding": "shortest distance across 2.83 Å (Pr–Ni, the film's atom first); contacts within 1.17 times their covalent radii and 0.7 Å of both atoms' shortest: Pr–Ni 16.5 per nm² at 2.83–3.38 Å, Pr–Ge 22.0 per nm² at 2.85–3.48 Å, Cd–Ge 1.1 per nm² at 2.88 Å", "structure": {"cell_A": [[-6.851, 5.315, 0.0], [-3.426, -10.63, 0.0], [0.0, 0.0, 35.84]], "symbols": "Ge Ni Ni Ge Ge Ni Ni Ge Ge Ni Ni Ge Ge Ni Ni Ge Ge Ni Ni Ge Ge Ni Ni Ge Ge Ni Ni Ge Ge Ni Ni Ge Ge Ni Ni Ge Ge Ni Ni Ge Ge Ni Ni Ge Ge Ni Ni Ge Ge Ni Ni Ge Ge Ni Ni Ge Ge Ni Ni Ge Ge Ni Ni Ge Ge Ni Ni Ge Ge Ni Ni Ge Ge Ni Ni Ge Ge Ni Ni Ge Cd Pr Cd Pr Cd Pr Cd Pr Cd Pr Cd Pr Cd Pr Cd Pr Cd Pr Cd Pr Cd Pr Cd Pr Cd Pr Cd Pr Cd Pr Cd Pr Cd Pr Cd Pr", "substrate_atoms": 80, "positions_from_the_learned_potential_A": [[-5.99, -3.7, 7.0], [-4.28, -5.19, 7.55], [-4.28, -2.6, 8.13], [-5.99, -1.03, 8.65], [-4.28, -4.26, 9.76], [-5.99, -2.67, 10.33], [-5.99, -0.03, 10.98], [-4.28, -1.64, 11.61], [-6.01, -3.7, 12.59], [-4.32, -5.28, 13.17], [-4.3, -2.59, 13.83], [-6.02, -1.04, 14.42], [-4.21, -4.3, 15.35], [-5.9, -2.69, 16.06], [-6.34, -0.06, 16.57], [-4.65, -1.33, 17.55], [-5.99, 1.62, 7.0], [-4.28, 0.12, 7.55], [-4.28, 2.71, 8.13], [-5.99, 4.29, 8.65], [-4.28, 1.05, 9.76], [-5.99, 2.65, 10.33], [-9.42, -5.35, 10.98], [-7.71, -6.95, 11.61], [-5.95, 1.61, 12.61], [-4.22, 0.01, 13.3], [-4.29, 2.67, 13.91], [-5.98, 4.24, 14.62], [-4.36, 0.94, 15.6], [-5.74, 2.72, 16.44], [-9.52, -5.3, 16.79], [-7.5, -6.46, 17.71], [-2.56, -3.7, 7.0], [-7.71, 0.12, 7.55], [-0.85, -2.6, 8.13], [-2.57, -1.03, 8.65], [-7.7, 1.05, 9.76], [-2.57, -2.67, 10.33], [-2.57, -0.03, 10.98], [-0.86, -1.64, 11.61], [-2.57, -3.67, 12.59], [-7.71, 0.06, 13.2], [-7.65, 2.73, 13.76], [-2.56, -1.14, 14.69], [-7.75, 1.51, 15.66], [-2.88, -2.68, 16.53], [-2.55, -0.09, 16.93], [-0.86, -1.74, 17.52], [-2.56, 1.62, 7.0], [-0.85, 0.12, 7.55], [-4.28, -7.92, 8.13], [-5.99, -6.34, 8.65], [-4.28, -9.58, 9.76], [-5.99, -7.98, 10.33], [-5.99, -5.35, 10.98], [-4.28, -6.95, 11.61], [-2.58, 1.61, 12.61], [-0.9, -0.0, 13.35], [-4.33, -7.98, 13.87], [-5.99, -6.4, 14.6], [-4.46, -9.53, 15.64], [-6.31, -8.0, 16.28], [-5.74, -5.3, 16.73], [-3.88, -4.41, 18.11], [-9.42, -3.7, 7.0], [-7.71, -5.19, 7.55], [-7.7, -2.6, 8.13], [-2.57, -6.34, 8.65], [-7.7, -4.26, 9.76], [-9.42, -2.67, 10.33], [-2.57, -5.35, 10.98], [-7.71, -1.64, 11.61], [-9.44, -3.74, 12.65], [-7.69, -5.32, 13.3], [-7.68, -2.69, 13.85], [-2.58, -6.39, 14.37], [-7.63, -4.29, 15.65], [-9.45, -2.82, 15.85], [-2.43, -5.37, 16.49], [-7.91, -1.79, 17.21], [-3.67, -4.53, 28.84], [-7.96, -0.1, 27.01], [-3.68, -4.52, 25.04], [-8.1, -0.12, 23.13], [-3.8, -4.89, 20.95], [-7.82, 0.66, 18.94], [-1.96, 0.79, 28.84], [-9.67, -5.42, 27.01], [-1.96, 0.8, 25.04], [-9.59, -5.35, 23.04], [-1.91, 1.18, 21.1], [-9.7, -5.67, 19.67], [-7.1, -6.3, 28.84], [-4.53, -7.19, 27.01], [-7.1, -6.29, 25.04], [-4.52, -7.13, 23.13], [-6.78, -6.55, 20.91], [-4.22, -7.5, 18.21], [-8.81, -2.76, 28.84], [-6.25, -3.64, 27.01], [-8.81, -2.75, 25.04], [-6.29, -3.69, 22.94], [-8.99, -2.47, 21.01], [-6.59, -3.67, 19.05], [-5.39, -0.99, 28.84], [-2.82, -1.87, 27.01], [-5.39, -0.97, 25.04], [-2.84, -1.85, 23.09], [-5.64, -0.87, 21.25], [-2.89, -1.86, 19.82], [-7.1, 2.56, 28.84], [-4.53, 1.67, 27.01], [-7.1, 2.57, 25.04], [-4.43, 1.65, 23.11], [-6.97, 2.41, 21.53], [-4.36, 1.41, 18.86]], "relaxed_positions_A": [[-5.99, -3.7, 7.0], [-4.28, -5.19, 7.55], [-4.28, -2.6, 8.13], [-5.99, -1.03, 8.65], [-4.28, -4.26, 9.76], [-5.99, -2.67, 10.33], [-5.99, -0.03, 10.98], [-4.28, -1.64, 11.61], [-6.0, -3.69, 12.58], [-4.3, -5.28, 13.16], [-4.32, -2.59, 13.87], [-6.04, -0.99, 14.47], [-4.21, -4.34, 15.36], [-5.9, -2.67, 16.09], [-6.35, -0.07, 16.64], [-4.63, -1.3, 17.56], [-5.99, 1.62, 7.0], [-4.28, 0.12, 7.55], [-4.28, 2.71, 8.13], [-5.99, 4.29, 8.65], [-4.28, 1.05, 9.76], [-5.99, 2.65, 10.33], [-9.42, -5.35, 10.98], [-7.71, -6.95, 11.61], [-5.94, 1.61, 12.61], [-4.21, 0.0, 13.3], [-4.27, 2.68, 13.91], [-5.97, 4.27, 14.59], [-4.4, 0.95, 15.61], [-5.76, 2.75, 16.42], [-9.48, -5.29, 16.76], [-7.48, -6.46, 17.76], [-2.56, -3.7, 7.0], [-7.71, 0.12, 7.55], [-0.85, -2.6, 8.13], [-2.57, -1.03, 8.65], [-7.7, 1.05, 9.76], [-2.57, -2.67, 10.33], [-2.57, -0.03, 10.98], [-0.86, -1.64, 11.61], [-2.57, -3.65, 12.6], [-7.72, 0.05, 13.19], [-7.65, 2.73, 13.78], [-2.55, -1.13, 14.68], [-7.74, 1.48, 15.67], [-2.92, -2.68, 16.51], [-2.57, -0.1, 16.91], [-0.87, -1.71, 17.46], [-2.56, 1.62, 7.0], [-0.85, 0.12, 7.55], [-4.28, -7.92, 8.13], [-5.99, -6.34, 8.65], [-4.28, -9.58, 9.76], [-5.99, -7.98, 10.33], [-5.99, -5.35, 10.98], [-4.28, -6.95, 11.61], [-2.57, 1.62, 12.61], [-0.9, -0.01, 13.34], [-4.33, -7.98, 13.88], [-5.98, -6.38, 14.62], [-4.46, -9.52, 15.66], [-6.34, -8.01, 16.29], [-5.77, -5.27, 16.77], [-3.9, -4.43, 18.13], [-9.42, -3.7, 7.0], [-7.71, -5.19, 7.55], [-7.7, -2.6, 8.13], [-2.57, -6.34, 8.65], [-7.7, -4.26, 9.76], [-9.42, -2.67, 10.33], [-2.57, -5.35, 10.98], [-7.71, -1.64, 11.61], [-9.43, -3.73, 12.66], [-7.68, -5.32, 13.28], [-7.66, -2.67, 13.85], [-2.57, -6.36, 14.41], [-7.61, -4.3, 15.62], [-9.43, -2.84, 15.83], [-2.42, -5.35, 16.55], [-7.95, -1.81, 17.24], [-3.68, -4.49, 28.73], [-7.97, -0.06, 26.9], [-3.68, -4.48, 24.93], [-8.06, -0.07, 23.05], [-3.79, -4.86, 20.97], [-7.83, 0.64, 18.99], [-1.97, 0.83, 28.73], [-9.68, -5.38, 26.9], [-1.97, 0.84, 24.93], [-9.6, -5.31, 23.0], [-1.93, 1.17, 21.12], [-9.73, -5.58, 19.56], [-7.11, -6.26, 28.73], [-4.54, -7.15, 26.9], [-7.11, -6.25, 24.93], [-4.57, -7.1, 23.1], [-6.82, -6.52, 20.89], [-4.2, -7.54, 18.19], [-8.82, -2.72, 28.73], [-6.26, -3.6, 26.9], [-8.82, -2.71, 24.93], [-6.28, -3.62, 22.92], [-9.03, -2.47, 21.03], [-6.56, -3.58, 19.11], [-5.4, -0.94, 28.73], [-2.83, -1.83, 26.9], [-5.4, -0.93, 24.93], [-2.85, -1.83, 23.08], [-5.57, -0.83, 21.22], [-2.87, -1.86, 19.73], [-7.11, 2.6, 28.73], [-4.54, 1.71, 26.9], [-7.11, 2.61, 24.93], [-4.47, 1.68, 23.03], [-6.97, 2.53, 21.45], [-4.31, 1.42, 18.89]], "largest_force_eV_per_A": 0.068}, "notes_on_the_results": {"warnings": ["The joined cell has rearranged, moving an atom of Ge in NiGe by 2.7 Å, and another search could end elsewhere.", "In the joined cell, through much of the slab of PrCd, some distances between neighbours have changed by about 0.4 Å beyond any strain, so it may no longer have the structure that is named."]}, "run_times": ["structure search with the learned potential PET-MAD and D3 (116 atoms): 170 s on 16 vCPUs (Intel Xeon).", "r²SCAN+rVV10 relaxation of a slab in our DFT code, 2 runs (80 to 116 atoms): 186 to 701 s each on 16 vCPUs (Intel Xeon).", "r²SCAN+rVV10 single point of a slab in our DFT code, 2 runs (80 to 116 atoms): 149 to 465 s each on 16 vCPUs (AMD EPYC, Intel Xeon).", "r²SCAN+rVV10 relaxation of a slab in our DFT code (36 atoms): 107 s on 16 vCPUs (Intel Xeon).", "r²SCAN+rVV10 single point of a slab in our DFT code, 3 runs (36 to 116 atoms): 198 to 2,865 s each on 16 vCPUs (AMD EPYC, Intel Xeon).", "r²SCAN+rVV10 relaxation of a slab in our DFT code, 2 runs (36 to 116 atoms): 142 to 4,353 s each on 16 vCPUs (Intel Xeon)."]}